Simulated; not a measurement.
{"formula": "Co2Ni", "space_group": "C2/m", "property": "magnetic ground state among collinear orders", "method": {"name": "r²SCAN", "program": "dft", "known_error": "On metals of V to Ni other than oxides and halides in our tests, it told rightly whether a magnet has a net moment or is an antiferromagnet in 82 of 96, made strong magnets' net moments 14% too large on average, and gave moments to 13 of 22 that have no magnetic order. Its competing phases and elements may have used any of our builds. Put on one zero, their energies agreed within 0.13 meV per atom in nine of ten, but about one magnetic run in fifty ended in another state."}, "notes": ["The moments are spins alone, and a site's is that within a sphere whose radius is about 0.4 of its atom's shortest bond.", "A label such as Co1 counts that element's sites, in the structure's order.", "Moments that are too large can reverse the polarisation's sign, as they do in iron.", "r²SCAN puts the magnetic metals Cr, Fe and Co too low in energy beside many of their compounds, so one that has been made can seem unstable, most of all where that element is among its competing phases.", "In our tests r²SCAN made most magnetic metals' net moments too large, a few by over half. A weak moment can be several times too large, and even a large one may not be real."], "caution": "Some of these results are doubtful; see the notes after them.", "structure": {"cell": {"a": 7.858, "b": 3.469, "c": 4.955, "beta": 108.91}, "sites": [["Co", "2a", 0, 0, 0], ["Co", "2c", 0, 0, 0.5], ["Co", "4i", 0.3338, 0, 0.1668], ["Ni", "4i", 0.3313, 0, 0.6644]], "relaxed_in": "r²SCAN", "starting_structure": "a calculated one from the Alexandria database"}, "values": {"magnetic_order": "ferromagnetic", "kind_of_order_is_decided_in_this_method": true, "net_moment_μB_per_formula_unit": 4.36, "magnetisation_T": 1.59, "site_moments_μB": {"Co1": 1.92, "Co2": 2.0, "Co3": 1.99, "Ni": 0.72}, "spin_polarisation_at_fermi_level_percent": -73, "list_of_orders": [{"order": "parallel spins", "energy_meV_per_magnetic_atom": 0}, {"order": "spins opposed in none of the Ni–Ni pairs at 2.44 Å, all of the Co2–Ni pairs at 2.46 Å, all of the Co2–Co3 pairs at 2.46 Å and all of the Co1–Co2 pairs at 2.47 Å (0.5 μB on Ni)", "energy_meV_per_magnetic_atom": 157}, {"order": "spins opposed in none of the Co2–Co3 pairs at 2.46 Å and half of the Co1–Co2 pairs at 2.47 Å (0.1 μB on Ni)", "energy_meV_per_magnetic_atom": 158}, {"order": "spins opposed in all of the Ni–Ni pairs at 2.44 Å, all of the Co2–Ni pairs at 2.46 Å, none of the Co2–Co3 pairs at 2.46 Å and none of the Co1–Co2 pairs at 2.47 Å (0.3 μB on Ni)", "energy_meV_per_magnetic_atom": 162}]}, "ground_state": {"method": "r²SCAN", "program": "dft", "energy_above_hull_meV_per_atom": 23}, "notes_on_the_results": {"notes": ["By their coarse meshes of k-points, the list's energies can be several meV off.", "The polarisation is averaged over about 0.1 eV, and is negative since it favours the minority spin.", "Another structure of this formula, one from Alexandria in space group Cmcm, lies 8 meV per atom below the crystal.", "This is the lowest state found from 26 collinear starts. The list's distances and energies, per Co or Ni atom, are from rougher runs with fewer k-points, on the structure relaxed from parallel spins. With the two compared states relaxed and with the full k-points, the best other state (spins opposed in none of the Co2–Co3 pairs at 2.46 Å and half of Co1–Co2 at 2.47 Å) lies 141 meV per Co or Ni atom higher. The list leaves out further states, from +167 up."]}}